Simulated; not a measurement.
{"formula": "GdBiO4", "space_group": "P2_1/c", "property": "electronic permittivity and Born charges", "method": {"name": "HSE06 perturbation theory, with the ions held, on the structure from r²SCAN, in its magnetic order", "program": "dft", "known_error": "In our tests of HSE06 on 15 magnetic insulators, beside four in which it gave no value or didn't finish, the electronic permittivity was typically 6% from the measured one, and no crystal's mean error was much over 10%, except in two compounds of Eu, whose values were 20 and 51% too high."}, "notes": ["The indices and the reflectance, at normal incidence, hold well below the gap and above the vibrations, and the polarisability is by Clausius and Mossotti's relation. A single permittivity is a mean over directions, and the single index and the reflectance follow from the mean electronic permittivity. The principal indices are listed lowest first, and the birefringence is their spread.", "Tensors have x along a and y in the plane of a and b, and a Born tensor is that of the atom at its site's listed position, with a row for each direction of the field. An element's sites are numbered in the structure's order.", "The structure's stability wasn't tested in HSE06.", "The values leave out spin–orbit coupling.", "The remaining notes are on the crystal's structure and ground state.", "The gap in r²SCAN is typically 20 to 30% too narrow, by our tests.", "r²SCAN can choose the wrong magnetic order, or give one to a crystal that really has none."], "caution": "Some of these results are doubtful; see the notes after them.", "values": {"electronic_permittivity": 4.96, "refractive_index": 2.23, "principal_refractive_indices": [2.177, 2.225, 2.281], "birefringence": 0.104, "reflectance_below_the_gap": 0.145, "electronic_polarisability_Å3_per_formula_unit": 11.2, "electronic_permittivity_tensor": [[4.91, 0, 0.22], [0, 4.95, 0], [0.22, 0, 5.03]], "born_charges_e": [{"site": "Gd", "mean": 4.14, "tensor": [[4.17, 0.43, 0.02], [-0.02, 4.35, 0.12], [0.02, -0.1, 3.9]]}, {"site": "Bi", "mean": 5.14, "tensor": [[4.74, -0.42, 0.15], [0.53, 5.14, -0.36], [0.06, 0.91, 5.54]]}, {"site": "O1", "mean": -2.49, "tensor": [[-2.91, 0.16, -0.23], [0.01, -2.42, 0.35], [-0.06, 0.31, -2.14]]}, {"site": "O2", "mean": -2.32, "tensor": [[-1.92, 0.27, -0.13], [0.33, -2.49, 0.45], [-0.17, 0.42, -2.55]]}, {"site": "O3", "mean": -2.29, "tensor": [[-1.53, -0.4, 0.24], [-0.4, -2.12, -0.16], [0.12, -0.02, -3.21]]}, {"site": "O4", "mean": -2.19, "tensor": [[-2.56, -0.69, -0.05], [-0.55, -2.46, -0.47], [0.03, -0.45, -1.54]]}]}, "structure": {"cell": {"a": 7.776, "b": 5.505, "c": 7.778, "beta": 96.8}, "sites": [["Gd", "4e", 0.1356, 0.2311, 0.3881], ["Bi", "4e", 0.3392, 0.7276, 0.182], ["O", "4e", 0.1109, 0.5083, 0.1664], ["O", "4e", 0.1625, 0.0006, 0.115], ["O", "4e", 0.3301, 0.6007, 0.9272], ["O", "4e", 0.4214, 0.0987, 0.8188]], "relaxed_in": "r²SCAN", "starting_structure": "a guess, made by putting other elements into another crystal's structure, and relaxing or resizing it with learned potentials"}, "ground_state": {"method": "r²SCAN", "program": "dft", "energy_above_hull_meV_per_atom": 0, "magnetic_order": "antiferromagnetic", "kind_of_order_is_decided_in_this_method": false}, "notes_on_the_results": {"notes": ["Where the gap without exact exchange is narrow or closed, as it is here, HSE06's electronic permittivity can be far off. In our test on PbS, as HSE06 relaxed it, it was 24% too low.", "The remaining notes are on the crystal's structure and ground state.", "An estimate puts this formula's other structure higher. It rests on a stored DFT result in the DFT code's r²SCAN+rVV10, shifted by a fit to the scale of the DFT code's r²SCAN. Only the shift depends on a structure that a learned potential relaxed.", "The magnetic order is undecided, since the lowest states are too close to rank with confidence."]}, "run_times": {"this_property": ["HSE06 single point (24 atoms, 24 k-points, spin-polarised): 88 s on 16 vCPUs (AMD EPYC).", "HSE06 DFPT permittivity and Born charges with their ground state (24 atoms, 24 k-points, further k-points of its own for the field's response, spin-polarised): 14 min on 32 vCPUs (AMD EPYC).", "Together these used 8.0 vCPU-hours."]}}